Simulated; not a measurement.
{"formula": "MgZnSeS", "space_group": "P3m1", "property": "electronic permittivity and Born charges", "method": {"name": "HSE06 perturbation theory, with the ions held, on the structure from r²SCAN", "program": "dft", "known_error": "In our tests of HSE06 on 19 crystals without moments, the electronic permittivity was typically 2% from the measured one, and at worst 35% too low."}, "notes": ["The indices and the reflectance, at normal incidence, hold well below the gap and above the vibrations, and the polarisability is by Clausius and Mossotti's relation. A single permittivity is a mean over directions, and the single index and the reflectance follow from the mean electronic permittivity. The principal indices are listed lowest first, and the birefringence is their spread.", "Tensors have x along a and y in the plane of a and b, and a Born tensor is that of the atom at its site's listed position, with a row for each direction of the field.", "The structure's stability wasn't tested in HSE06.", "The remaining notes are on the crystal's structure and ground state.", "The gap in r²SCAN is typically 20 to 30% too narrow, by our tests."], "values": {"electronic_permittivity": 4.73, "refractive_index": 2.17, "principal_refractive_indices": [2.171, 2.171, 2.182], "birefringence": 0.01, "reflectance_below_the_gap": 0.137, "electronic_polarisability_Å3_per_formula_unit": 12.0, "electronic_permittivity_tensor": [[4.71, 0, 0], [0, 4.71, 0], [0, 0, 4.76]], "born_charges_e": [{"site": "Mg", "mean": 1.89, "tensor": [[1.79, 0, 0], [0, 1.79, 0], [0, 0, 2.07]]}, {"site": "Zn", "mean": 2.09, "tensor": [[2.13, 0, 0], [0, 2.13, 0], [0, 0, 2.02]]}, {"site": "Se", "mean": -1.83, "tensor": [[-1.71, 0, 0], [0, -1.71, 0], [0, 0, -2.06]]}, {"site": "S", "mean": -2.15, "tensor": [[-2.22, 0, 0], [0, -2.22, 0], [0, 0, -2.02]]}]}, "structure": {"cell": {"a": 3.995, "c": 6.586}, "sites": [["Mg", "1a", 0, 0, 0], ["Zn", "1b", "1/3", "2/3", 0.4793], ["Se", "1b", "1/3", "2/3", 0.8512], ["S", "1a", 0, 0, 0.3727]], "relaxed_in": "r²SCAN", "starting_structure": "a calculated one from the Open Quantum Materials Database"}, "ground_state": {"method": "r²SCAN", "program": "dft", "energy_above_hull_meV_per_atom": 86, "magnetic_order": "none"}, "run_times": {"this_property": ["HSE06 single point (4 atoms, 75 k-points): 6 s on 16 vCPUs (AMD EPYC).", "HSE06 DFPT permittivity and Born charges with their ground state (4 atoms, 75 k-points, 600-point k-mesh for the field's response in a reduced basis, 864-point k-mesh for the sum of the electric susceptibility, 18-point k-mesh for the exact exchange in that response): 3.5 min on 16 vCPUs (AMD EPYC).", "Together these used 58 vCPU-minutes."]}}